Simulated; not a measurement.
{"formula": "NaSi3BO8", "space_group": "P-1", "property": "the elastic constants, and the bulk, shear and Young's moduli", "method": {"name": "small strains, starting from the crystal as relaxed in rev-vdW-DF2", "program": "VASP 6.6.1", "run_in": "rev-vdW-DF2", "as_run": ["VASP strained the relaxed crystal, in rev-vdW-DF2."], "by_quantity": ["bulk modulus: rev-vdW-DF2, Hill's mean"], "in_general": "The cell is strained slightly along each independent direction, its atoms are relaxed, and the elastic constants are read from the stresses, in the ground state's own method and magnetic order. The moduli are Hill's means for a dense polycrystal at 0 K. They say how a perfect crystal gives at first, and nothing of when it yields or breaks. Our DFT code, VASP or ABINIT gives the forces and stresses, and our own scripts fit the constants to them. Outside our DFT code they also relax the atoms, and they correct VASP's stress for its cutoff."}, "notes": ["VASP strained the relaxed crystal, in rev-vdW-DF2."], "structure": {"cell": {"a": 6.852, "b": 7.215, "c": 7.475, "alpha": 115.58, "beta": 100.7, "gamma": 106.83}, "sites": [["Na", "2i", 0.1317, 0.2636, 0.2477], ["Si", "2i", 0.2091, 0.8161, 0.1964], ["Si", "2i", 0.3204, 0.8017, 0.6008], ["Si", "2i", 0.3539, 0.5443, 0.8177], ["B", "2i", 0.222, 0.1723, 0.852], ["O", "2i", 0.0041, 0.1419, 0.8725], ["O", "2i", 0.2024, 0.7062, 0.3479], ["O", "2i", 0.2136, 0.9414, 0.7524], ["O", "2i", 0.2333, 0.6493, 0.98], ["O", "2i", 0.2707, 0.2752, 0.7266], ["O", "2i", 0.2752, 0.5672, 0.607], ["O", "2i", 0.3824, 0.3134, 0.0744], ["O", "2i", 0.4165, 0.0642, 0.3274]], "relaxed_in": "rev-vdW-DF2", "starting_structure": "a measured one from the Crystallography Open Database"}, "values": {"bulk_modulus_in_GPa": 74, "shear_modulus_in_GPa": 47, "Young's_modulus_in_GPa": 117}, "notes_on_the_results": {"notes": ["Elastic constants in GPa (atoms relaxed under strains of about 1%, x along a and y in the plane of a and b): C₁₁ = 213, C₁₂ = 13.5, C₁₃ = 48.7, C₂₂ = 165, C₂₃ = 45.8, C₃₃ = 115, C₄₄ = 56.1, C₅₅ = 37.9, C₆₆ = 37.0, C₁₄ = 1.6, C₁₅ = 13.4, C₁₆ = 7.9, C₂₄ = −30.5, C₂₅ = 5.8, C₂₆ = −11.1, C₃₄ = −19.8, C₃₅ = 5.8, C₃₆ = 5.3, C₄₅ = 0.1, C₄₆ = 7.2, C₅₆ = −3.0.", "A polycrystal, by Hill's mean: bulk modulus 73.7 GPa, shear modulus 47.4 GPa, Young's modulus 117 GPa, Poisson's ratio 0.23."]}, "run_times": {"this_calculation": ["The learned potential PET-OMat, finite-difference Hessian to precondition DFT's relaxation, 13 runs (26 atoms): 12 to 15 s each on 4 vCPUs (AMD EPYC), summing to 3.0 min.", "VASP, rev-vdW-DF2 relaxation in a fixed cell for the elastic constants, 13 runs (26 atoms, 64 k-points): from 3.0 min (2 steps) to 9.8 min (4 steps) on 32 vCPUs, summing to 86 min.", "Together these used 46 vCPU-hours."]}}